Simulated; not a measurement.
{"formula": "CrH2P3O10·2H2O", "space_group": "P2/c", "property": "phonon spectrum", "method": {"name": "harmonic phonons by finite displacements in r²SCAN+U+rVV10", "program": "Our DFT code for the forces and phonopy 4.13 for the interpolation, with our own scripts for the force constants and sums", "known_error": "In our tests of r²SCAN, 11 of 136 crystals with a measured structure had an imaginary mode, and in 7 crystals whose lowest mode was at 20i to 73i cm⁻¹, VASP's lay within 9 cm⁻¹ of it."}, "notes": ["The force constants are from frozen waves at 8 distinct wavevectors, on a superlattice that is at least 9 Å across.", "The LO–TO splitting is from Born charges and ε∞ found by perturbation theory in our DFT code with PBEsol+U, on the crystal as relaxed in PBEsol+U, with a U of 2.8 eV on Cr, so the longitudinal modes and the highest frequency are less sure than the rest.", "The optical frequencies at Γ are without the shift of the longitudinal modes.", "The zone's boundary is listed only where a wave doubles the cell.", "A negative frequency is an imaginary one.", "Wavevectors q are in the reciprocal axes of the conventional cell.", "The remaining notes are on the crystal's structure and ground state.", "In our tests on oxides, the gap in r²SCAN with a U missed measured ones by 0.5 eV on average, and was about as often too wide as too narrow.", "r²SCAN+U+rVV10 can choose the wrong magnetic order, or give one to a crystal that really has none."], "caution": "Some of these results are doubtful; see the notes after them.", "structure": {"cell": {"a": 7.821, "b": 4.896, "c": 11.789, "beta": 96.15}, "sites": [["Cr", "2a", 0, 0, 0], ["H", "4g", 0.2991, 0.0933, 0.3733], ["H", "4g", 0.4768, 0.0428, 0.8612], ["H", "4g", 0.5037, 0.3791, 0.3645], ["P", "2e", 0, 0.7533, 0.25], ["P", "4g", 0.2276, 0.4914, 0.0967], ["O", "4g", 0.0768, 0.0868, 0.8512], ["O", "4g", 0.1467, 0.3235, 0.5041], ["O", "4g", 0.145, 0.4426, 0.7142], ["O", "4g", 0.2026, 0.1908, 0.0751], ["O", "4g", 0.4104, 0.1229, 0.3464], ["O", "4g", 0.4209, 0.4446, 0.6243]], "relaxed_in": "r²SCAN+U+rVV10 (U = 1 eV on Cr)", "starting_structure": "a calculated one from the Materials Cloud three-dimensional crystals database, as copied in the data set Massive Atomic Diversity"}, "values": {"has_imaginary_modes": true, "most_imaginary_frequency_cm-1": -27, "most_imaginary_at": "q = (1/2, 0, 0)", "highest_frequency_cm-1": 3758, "optical_frequencies_at_gamma_cm-1": [47, 52, 59, 73, 80, 80, 90, 91, 103, 104, 111, 130, 141, 143, 145, 160, 173, 182, 190, 195, 196, 210, 212, 218, 219, 226, 230, 249, 249, 253, 279, 282, 288, 295, 295, 298, 301, 313, 319, 323, 333, 334, 335, 343, 350, 358, 359, 362, 376, 380, 391, 395, 396, 399, 399, 405, 460, 463, 464, 469, 474, 491, 499, 502, 508, 524, 537, 540, 542, 555, 560, 563, 570, 578, 581, 596, 601, 605, 621, 622, 624, 701, 714, 758, 765, 910, 917, 948, 987, 990, 991, 1005, 1013, 1032, 1037, 1038, 1040, 1104, 1105, 1113, 1131, 1139, 1145, 1160, 1163, 1163, 1175, 1187, 1273, 1421, 1421, 1423, 1425, 1616, 1619, 1622, 1627, 2298, 2302, 2305, 2311, 3661, 3662, 3664, 3665, 3732, 3733, 3735, 3736], "highest_longitudinal_frequency_at_gamma_cm-1": 3758, "frequencies_at_zone_boundary_cm-1": {"q = (1/2, 0, 0)": [-27, 29, 41, 48, 59, 66, 68, 82, 93, 94, 96, 101, 116, 116, 134, 136, 138, 165, 171, 173, 176, 179, 192, 196, 202, 204, 214, 219, 222, 227, 237, 244, 260, 272, 273, 284, 294, 301, 308, 312, 315, 316, 318, 328, 333, 343, 344, 359, 360, 364, 372, 377, 378, 381, 393, 406, 408, 409, 417, 459, 463, 466, 466, 483, 499, 508, 513, 518, 521, 531, 534, 543, 558, 563, 567, 568, 573, 581, 592, 606, 611, 618, 623, 634, 703, 722, 755, 758, 915, 935, 956, 966, 994, 997, 1005, 1011, 1034, 1036, 1040, 1044, 1108, 1116, 1123, 1143, 1143, 1146, 1159, 1164, 1167, 1182, 1195, 1267, 1421, 1422, 1423, 1424, 1616, 1619, 1622, 1627, 2297, 2308, 2319, 2399, 3661, 3661, 3664, 3666, 3734, 3736, 3740, 3753], "q = (0, 1/2, 1/2)": [29, 29, 58, 58, 70, 70, 83, 83, 97, 97, 123, 123, 127, 127, 157, 157, 172, 172, 180, 180, 193, 193, 197, 197, 201, 201, 228, 228, 234, 234, 236, 236, 253, 253, 286, 286, 291, 291, 295, 295, 307, 307, 320, 320, 330, 330, 344, 344, 365, 365, 375, 375, 379, 379, 386, 386, 402, 402, 415, 415, 459, 459, 472, 472, 480, 480, 519, 519, 537, 537, 546, 546, 549, 549, 573, 573, 581, 581, 589, 589, 608, 608, 632, 632, 715, 715, 756, 756, 916, 916, 954, 954, 990, 990, 1000, 1000, 1029, 1029, 1049, 1049, 1102, 1102, 1108, 1108, 1137, 1137, 1164, 1164, 1184, 1184, 1268, 1268, 1421, 1421, 1430, 1430, 1621, 1621, 1629, 1629, 2339, 2339, 2395, 2395, 3663, 3663, 3670, 3670, 3732, 3732, 3734, 3734], "q = (1/2, 0, 1/2)": [30, 30, 46, 46, 67, 67, 84, 84, 101, 101, 104, 104, 115, 115, 128, 128, 144, 144, 162, 162, 177, 177, 192, 192, 202, 202, 220, 220, 227, 227, 233, 233, 263, 263, 291, 291, 305, 305, 308, 308, 312, 312, 321, 321, 339, 339, 352, 352, 362, 362, 372, 372, 385, 385, 402, 402, 408, 408, 424, 424, 463, 463, 486, 486, 507, 507, 514, 514, 521, 521, 545, 545, 553, 553, 567, 567, 578, 578, 610, 610, 611, 611, 624, 624, 715, 715, 756, 756, 924, 924, 966, 966, 995, 995, 1008, 1008, 1037, 1037, 1042, 1042, 1115, 1115, 1135, 1135, 1144, 1144, 1150, 1150, 1167, 1167, 1246, 1246, 1422, 1422, 1423, 1423, 1617, 1617, 1625, 1625, 2299, 2299, 2354, 2354, 3661, 3661, 3665, 3665, 3735, 3735, 3744, 3744], "q = (0, 0, 1/2)": [32, 32, 47, 47, 54, 54, 84, 84, 85, 85, 104, 104, 114, 114, 130, 130, 140, 140, 162, 162, 171, 171, 196, 196, 213, 213, 220, 220, 230, 230, 243, 243, 278, 278, 286, 286, 299, 299, 304, 304, 319, 319, 324, 324, 337, 337, 351, 351, 366, 366, 376, 376, 384, 384, 389, 389, 401, 401, 434, 434, 462, 462, 484, 484, 496, 496, 507, 507, 529, 529, 545, 545, 560, 560, 568, 568, 576, 576, 610, 610, 617, 617, 631, 631, 708, 708, 764, 764, 914, 914, 987, 987, 990, 990, 1010, 1010, 1037, 1037, 1041, 1041, 1108, 1108, 1125, 1125, 1145, 1145, 1163, 1163, 1167, 1167, 1265, 1265, 1421, 1421, 1424, 1424, 1617, 1617, 1625, 1625, 2299, 2299, 2311, 2311, 3662, 3662, 3665, 3665, 3732, 3732, 3735, 3735], "q = (0, 1/2, 0)": [38, 50, 61, 79, 81, 83, 87, 89, 99, 102, 108, 119, 121, 128, 131, 160, 161, 174, 179, 180, 190, 190, 191, 198, 201, 214, 222, 226, 232, 233, 236, 242, 254, 257, 283, 284, 287, 291, 294, 305, 308, 311, 317, 319, 332, 334, 339, 345, 348, 359, 376, 379, 382, 383, 391, 399, 401, 403, 406, 428, 447, 460, 474, 475, 477, 479, 504, 527, 533, 541, 550, 552, 555, 556, 558, 564, 576, 587, 587, 592, 606, 609, 627, 637, 716, 716, 748, 762, 914, 916, 948, 964, 985, 988, 997, 1008, 1024, 1032, 1049, 1050, 1104, 1105, 1105, 1108, 1130, 1143, 1163, 1165, 1182, 1185, 1259, 1276, 1419, 1423, 1427, 1433, 1621, 1622, 1626, 1631, 2332, 2351, 2377, 2408, 3662, 3663, 3670, 3671, 3731, 3732, 3734, 3734], "q = (1/2, 1/2, 1/2)": [38, 38, 62, 62, 78, 78, 89, 89, 103, 103, 105, 105, 123, 123, 143, 143, 165, 165, 178, 178, 188, 188, 193, 193, 220, 220, 223, 223, 240, 240, 256, 256, 262, 262, 270, 270, 283, 283, 300, 300, 317, 317, 328, 328, 336, 336, 346, 346, 352, 352, 372, 372, 380, 380, 385, 385, 403, 403, 404, 404, 459, 459, 474, 474, 481, 481, 506, 506, 537, 537, 548, 548, 556, 556, 567, 567, 577, 577, 601, 601, 603, 603, 637, 637, 717, 717, 754, 754, 925, 925, 946, 946, 988, 988, 1003, 1003, 1032, 1032, 1045, 1045, 1097, 1097, 1118, 1118, 1130, 1130, 1166, 1166, 1182, 1182, 1268, 1268, 1421, 1421, 1424, 1424, 1623, 1623, 1628, 1628, 2340, 2340, 2385, 2385, 3663, 3663, 3669, 3669, 3732, 3732, 3735, 3735], "q = (1/2, 1/2, 0)": [49, 67, 70, 72, 80, 85, 96, 98, 102, 102, 102, 111, 115, 118, 133, 140, 141, 162, 175, 178, 184, 187, 194, 199, 209, 211, 224, 229, 248, 250, 252, 253, 262, 267, 270, 278, 287, 289, 293, 304, 310, 312, 328, 329, 332, 337, 343, 349, 350, 356, 357, 369, 373, 382, 390, 393, 393, 404, 408, 436, 453, 459, 460, 475, 484, 485, 488, 516, 530, 547, 548, 548, 557, 562, 562, 564, 571, 581, 593, 601, 606, 614, 626, 644, 717, 718, 748, 760, 921, 930, 942, 949, 984, 992, 998, 1006, 1029, 1034, 1044, 1048, 1094, 1101, 1118, 1118, 1128, 1135, 1165, 1167, 1180, 1185, 1256, 1278, 1420, 1423, 1423, 1424, 1623, 1624, 1626, 1630, 2333, 2353, 2368, 2395, 3662, 3664, 3669, 3670, 3732, 3733, 3734, 3736]}, "dispersion_cm-1": {"(ζ, 0, 0)": {"ζ = 0": [0, 0, 0, 47, 53, 59, 73, 80, 80, 90, 91, 103, 104, 112, 130, 141, 143, "…", 3665, 3732, 3735, 3736, 3758], "ζ = 1/4*": [-22, 23, 41, 45, 58, 59, 63, 80, 90, 90, 92, 102, 112, 115, 134, 136, "…", 3665, 3733, 3736, 3738, 3755], "ζ = 1/2": [-27, 29, 41, 48, 59, 66, 68, 82, 93, 94, 96, 101, 116, 116, 134, "…", 3666, 3734, 3736, 3740, 3753]}, "(0, ζ, 0)": {"ζ = 0": [0, 0, 0, 47, 52, 59, 73, 80, 80, 90, 91, 103, 106, 111, 130, 141, 143, "…", 3670, 3732, 3733, 3736, 3737], "ζ = 5/24*": [-42, 36, 38, 57, 61, 73, 79, 84, 91, 95, 96, 112, 120, 130, 131, "…", 3671, 3732, 3732, 3735, 3736], "ζ = 1/4*": [-40, 36, 46, 61, 65, 73, 85, 87, 91, 95, 102, 113, 126, 127, 130, "…", 3671, 3732, 3732, 3735, 3736], "ζ = 1/2": [38, 50, 61, 79, 81, 83, 87, 89, 99, 102, 108, 119, 121, 128, 131, "…", 3671, 3731, 3732, 3734, 3734]}, "(0, 0, ζ)": {"ζ = 0": [0, 0, 0, 47, 53, 59, 73, 80, 80, 91, 93, 103, 104, 114, 130, 141, 143, "…", 3665, 3732, 3733, 3735, 3736], "ζ = 1/4*": [15, 19, 43, 53, 53, 55, 76, 80, 82, 89, 95, 103, 109, 110, 132, "…", 3665, 3732, 3733, 3735, 3736], "ζ = 1/2": [32, 32, 47, 47, 54, 54, 84, 84, 85, 85, 105, 105, 114, 114, 130, 130, 140, 140, 162, 162, 171, 171, 197, 197, 213, 213, 220, 220, 230, 230, "…", 2311, 2311, 3662, 3662, 3665, 3665, 3732, 3732, 3735, 3735]}}, "density_of_states": {"bin_width_cm-1": 200, "percent_of_modes": [18, 25, 18, 6, 5, 12, 1, 3, 3, 0, 0, 3, 0, 0, 0, 0, 0, 0, 6], "percent_imaginary": 0.2}, "mean_frequency_cm-1": null, "zero_point_energy_meV_per_atom": null, "vibrational_entropy_J_per_K_mol_atoms": null, "isochoric_heat_capacity_J_per_K_mol_atoms": null}, "ground_state": {"method": "r²SCAN+U+rVV10", "program": "our DFT code", "energy_above_hull_meV_per_atom": 9, "magnetic_order": "ferromagnetic", "kind_of_order_is_decided_in_this_method": false}, "notes_on_the_results": {"notes": ["There are imaginary modes at 1 of the 8 wavevectors that were calculated. The lowest calculated mode is 27i cm⁻¹ at q = (1/2, 0, 0). It has 58% of its kinetic energy on O, 23% on P and 15% on Cr, and moves the atoms mostly along b. H moves furthest. So the crystal would distort at 0 K, unless zero-point motion prevents it. Heat can make such a structure stable, which harmonic phonons can't show. The interpolation between the waves goes down to 41i cm⁻¹, which may be its own error.", "The sums over the modes don't count as values, since they need every mode to be real. With every imaginary mode, which is 0.2% of all, taken as a real one of the same size, the sums over the zone give a mean frequency of 813 cm⁻¹, a zero-point energy of 151.1 meV per atom, and at 298 K an entropy of 14.1 and a heat capacity of 13.7 J/(K·mol of atoms). The lowest gap in the spectrum runs from 646 to 701 cm⁻¹.", "The forces are those of its calculated ferromagnetic order at 0 K.", "The dispersion's lines are in the reciprocal axes of the conventional cell, and run from Γ up to the wave that doubles the primitive cell. A point with * is interpolated, which is least sure for the lowest branches, and can make a real mode imaginary. At ζ = 0 the longitudinal modes have their shift for that direction. On a superlattice under 10 Å across, a low mode with * can be off by half or more, as one was in our test of HfVGe. A mode with * that lies below the lowest calculated one may be the interpolation's own error. Here the interpolation may well make the lowest modes too soft. Only the lowest and the highest modes are listed, and … stands for the rest.", "The remaining notes are on the crystal's structure and ground state.", "The magnetic order is undecided, since the lowest states are too close to rank with confidence.", "The gap depends on the order: in r²SCAN+U+rVV10 and on the same k-points, another state, with opposed spins and no net moment, has a gap that is 0.06 eV wider."]}, "run_times": {"this_property": ["Our DFT code, r²SCAN+U+rVV10 single point, 308 runs (spin-polarised): from 15 s (44 atoms, 32 k-points) to 3.8 min (88 atoms, 16 k-points) on 16 vCPUs, summing to 6.1 h.", "Our DFT code, PBEsol+U single point (44 atoms, 24 k-points, spin-polarised): 15 s on 16 vCPUs (Intel Xeon).", "Our DFT code, PBEsol+U relaxation, 2 runs (44 atoms, spin-polarised): 19 s (96 k-points, 2 steps) and 75 s (24 k-points, 13 steps) on 16 vCPUs.", "Our DFT code, PBEsol+U single point with band energies, 3 runs (44 atoms, 96 k-points, spin-polarised): from 25 s (bands at 43 k-points) to 39 s (bands at 76 k-points) on 16 vCPUs, summing to 1.7 min.", "Our DFT code, PBEsol+U DFPT permittivity and Born charges with their ground state (44 atoms, 24 k-points, further k-points of its own for the field's response, spin-polarised): 66 s on 16 vCPUs (Intel Xeon).", "phonopy, phonon spectrum and thermal properties from given force constants (44 atoms): 21 s on 4 vCPUs (AMD EPYC).", "phonopy, phonon density of states from given force constants (44 atoms): 7 s on 4 vCPUs (AMD EPYC).", "phonopy, phonon dispersion from given force constants (44 atoms): 3 s on 4 vCPUs (Intel Xeon).", "Together these used 99 vCPU-hours."]}}